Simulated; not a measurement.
{"formula": "V2Ni", "space_group": "Fmmm", "property": "orbital make-up of the electronic states", "method": {"name": "r²SCAN, with Löwdin's projections of the states", "program": "our DFT code", "known_error": "In our tests on 61 crystals, our DFT code and VASP agreed within 0.05 eV on a centre and 1 point on a share nine times in ten, but another choice of orbitals often changes a share by 10 to 60% of itself, and typically moves a centre by 0.1 eV, or by 0.3 for an early metal's d and 0.7 for a metal's p."}, "notes": ["Our DFT code projects the states on free atoms' orbitals, made orthogonal by Löwdin's method, and our own script averages over energy, so counts and shares are approximate.", "A shell's centre is the mean energy of the middle 80% of its filled states, over all its element's atoms, and its marks are the means around their 10% and 90% points. Its count includes its share of the bonds, so a formally empty shell has one too.", "Energies are from the Fermi level, and states are counted down to −12 eV, or −17 for V 3d. A shell may have gaps between its marks, so its centre is a mean and needn't be a level. Weight in a distant band can pull a mark far out, and the centre too.", "Densities of states are of both spins, and are converged to about 5%, except beside narrow peaks and in dips. Those at the Fermi level are averaged over about 0.1 eV, so beside a steep edge they take in its tail.", "The rest of the states lies in shells that aren't named, such as most elements' outer s, or in no orbital, as between the atoms. Most metals' empty p shells aren't projected on, so their neighbours' counts and shares take in part of that weight."], "values": {"filled_shells": {"V 3d": {"electrons_per_atom": 4.0, "centre_eV": -1.66, "lower_mark_eV": -3.6, "upper_mark_eV": -0.3}, "Ni 3d": {"electrons_per_atom": 8.8, "centre_eV": -2.28, "lower_mark_eV": -3.7, "upper_mark_eV": -0.8}}, "states_at_the_fermi_level_per_eV_per_atom": 0.93, "mean_states_per_eV_per_atom_in_ranges_from_the_fermi_level": {"−1.5 to 0 eV": 1.58, "−0.3 to 0 eV": 1.12, "0 to 0.3 eV": 0.87, "0 to 1.5 eV": 0.82}, "shares_at_the_fermi_level_percent": {"V 3d": 69, "Ni 3d": 19, "the rest": 11}, "states_at_the_fermi_level_per_eV_per_atom_of_its_element": {"V 3d": 0.96, "Ni 3d": 0.54}}, "structure": {"cell": {"a": 3.236, "b": 3.838, "c": 11.72}, "sites": [["V", "8i", 0, 0, 0.3386], ["Ni", "4a", 0, 0, 0]], "relaxed_in": "r²SCAN", "starting_structure": "a calculated one from the Alexandria database"}, "ground_state": {"method": "r²SCAN", "program": "our DFT code", "energy_above_hull_meV_per_atom": 46, "magnetic_order": "none"}, "notes_on_the_results": {"notes": ["Within 1.5 eV of the Fermi level the density of states, per eV and atom and averaged over about 0.1 eV, is highest (2.07) at the lower end of that range. Within 1.5 eV of the Fermi level it is lowest (0.57) at +0.50 eV."]}, "run_times": {"this_property": ["Our DFT code, r²SCAN single point with density of states (3 atoms, 15×15×15 k-mesh, 27×27×27 k-mesh for the density of states): 13 s on 16 vCPUs (AMD EPYC)."]}}